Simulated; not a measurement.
{"fragment": "Ru(CO)", "formula": "RuCO", "covered_by": "O*, 12 in the cell, or 11.8 a nm²", "face": "Ru(0001)", "about": "Part of a network of reactions for the thermal atomic layer deposition of Ru on itself. The slab was cut from the crystal at rev-vdW-DF2's lattice (a = 2.711, c = 4.276 Å), and is 6.4 Å thick, with its lowest 50% of atoms held. In rev-vdW-DF2's tests of this slab with Cl, CO and an adatom, a finer k-mesh than the energies' moved an energy of adsorption by up to 0.01 eV (0.5%), a wider cell (where the site was the same) by 0.01 eV (0.6%), and more held layers by 0.07 eV (3.3%), where the percentages are of those energies' mean size.", "method": "Plane-wave PAW DFT in our DFT code. rev-vdW-DF2 made the structures and vibrations, from starts that learned potentials proposed, and r²SCAN+rVV10, optB88-vdW and RPBE are single points on those structures. optB88-vdW is close kin to rev-vdW-DF2, so their agreement shows little. RPBE has no dispersion, so it binds large fragments too weakly, to the slab and to each other. A star marks what is adsorbed. Energies are electronic, with no zero-point energy unless they say so. PET-MAD ran with D3 dispersion. The slab is Ru64, with its lowest 32 atoms held, in a cell of 1.02 nm² by 22.5 Å, with a dipole correction. Its k-mesh is 2×2 shifted for structures and 3×3 shifted for energies, which are extrapolated from a Gaussian smearing of 0.2 eV. Each energy had a search for lower electronic states. rev-vdW-DF2's also tested for a magnet, and the other methods have spin only where it found one. In a bond or a structure the slab's atoms are marked (s) and the layer's (l), and z is from the slab's highest atom under the layer alone. Atoms count as bonded within 1.22 times the sum of their covalent radii plus 0.1 Å, and hollows of different stacking aren't told apart. Wavenumbers are with the slab held still, so by the reduced mass the stretch of a bond to one of its atoms is too low, by up to about half where that atom is much the lighter. The layer is held still too, so the stretch of a heavy atom's bond to one of its light atoms can be several times too low. The layer's copies are spectators, and whatever the equation names is added to them. Every structure has that same count, which stay whole on the slab but are arranged anew, and its energy is taken against the layer alone, as its own search arranged it, which needn't be the lowest way. What is added can squeeze the spectators into the rest of a small cell, which can cost more than on a wide face at this coverage. Only a metal atom that is added, bare or in a complex, may bond to spectators, and not if one of its ligands is their like. Any other bond to one counts as another species, and so as another step. Whether such a layer would form, or last at a process's temperature, isn't tested here.", "the_layer_alone_in_rev-vdW-DF2": {"copies_by_their_bonds": {"O to 3 Ru": 12}}, "known_errors": ["Against 9 binding energies of H, O and small molecules on Ru, Rh and Ir, derived from measurements, the mean absolute error was 0.33 eV (29% of the mean size) in rev-vdW-DF2, 0.49 (43%) in r²SCAN+rVV10, 0.33 (29%) in optB88-vdW and 0.29 (25%) in RPBE. In rev-vdW-DF2, all of them were too strong. RPBE's error is mostly that of NH₃ and two alkanes, which it binds too weakly or not at all. In rev-vdW-DF2, 7 differences between them of over 0.2 eV (0.61 on average) were 25% off, and 100% had the right sign. So rev-vdW-DF2 missed our pass mark (0.2 eV and 25%, with differences under 50% off and 85% right in sign). Trends between faces are barely tested. No measured case had a halogen, a precursor or a large ligand, or was on Mo or a compound.", "In all 26 whole reactions that were checked against tabulated enthalpies (of metal halides, carbonyls and RuO₄), all four methods put the way from the gaseous precursor to the film too far uphill, by a mean 1.6 to 1.9 eV a molecule (47% to 57% of the mean size). Their spread doesn't show this error, and how it's shared among the steps is unknown.", "That check is of clean faces. Among spectators only two values were checked, water's binding among O on Ru and CO's barrier to burning among O on Rh (with 0.44 of a layer, against the measured 0.5), and the mean absolute error was 0.18 eV (20% of the mean size) in rev-vdW-DF2, 0.33 (37%) in r²SCAN+rVV10, 0.18 (21%) in optB88-vdW and 0.27 (30%) in RPBE. These are too few for a pass.", "A lower arrangement may exist. A fragment that is no step's reactant has seldom had such a start.", "Of 161 random states and tops on covered faces, a search twice as long from another seed found one lower by over 0.1 eV for 29 (18%), by 1.12 eV at most, and only a higher one for 25. It found one for 1 of the 2 that had none.", "In 14 random cases with no spin in the narrower cells, VASP's r²SCAN+rVV10 gave the saddles' heights over their two ends within 0.008 eV of this program's on average (1.0% of their mean size), and 0.04 eV at worst."], "search": "The learned potential PET-MAD relaxed 56 starts, and then 32 changes to the lowest. Another learned potential relaxed the lowest again. DFT relaxed 4 of the proposed structures.", "reaction": "Ru(solid) + CH4(g) + H2O(g) → Ru(CO)* + 3 H2(g)", "its_energy_eV": {"covered": {"rev-vdW-DF2": 2.9, "r²SCAN+rVV10": 3.18, "optB88-vdW": 2.67, "RPBE": 3.08, "range": "0.51 eV, 17% of their mean size (0.51 eV without RPBE)", "signs": "agree"}, "clean": {"rev-vdW-DF2": 2.26, "r²SCAN+rVV10": 2.43, "optB88-vdW": 2.13, "RPBE": 2.52}}, "rise_from_the_clean_face_eV": {"rev-vdW-DF2": 0.64, "r²SCAN+rVV10": 0.75, "optB88-vdW": 0.54, "RPBE": 0.56, "range": "0.21 eV, 34% of their mean size (0.21 eV without RPBE)", "signs": "agree"}, "in_rev-vdW-DF2": {"bonded": "Ru to 3 Ru; Ru to a spectator's O (×2)", "bonded_on_the_clean_face": "Ru to 3 Ru; C to 1 Ru", "bonds_to_the_slab_Å": {"Ru1–Ru(s)": [2.43, 2.83, 2.83]}, "own_bonds_Å": {"Ru1–C2": 1.86, "C2–O3": 1.15}, "bader_charge_e": 0.74, "bader_charges_e": {"Ru1": 0.87, "C2": 0.93, "O3": -1.06}, "work_function_eV": {"the_layer_alone": 6.48, "with_it": 6.2}, "wavenumbers_cm-1": "52 76 119 164 230 427 428 482 1979", "to_the_nearest_spectators_Å": ["Ru1–O(l) 1.96", "Ru1–O(l) 1.97", "C2–O(l) 3.12"], "structure_Å": "Ru1 0.00 0.00 2.04; C2 1.26 -0.73 3.20; O3 2.07 -1.20 3.88; Ru(s) 0.81 -0.47 -0.21; Ru(s) -0.52 1.91 0.02; Ru(s) -1.91 -0.51 0.02; O(l) -1.16 -1.53 1.61; O(l) 0.74 1.77 1.61; O(l) 3.37 -1.95 1.25"}, "run_times": ["a search for a fragment's layers with the learned potential PET-MAD (82 atoms): 707 s on 16 vCPUs (AMD EPYC).", "anneals by molecular dynamics, and relaxations with a learned potential, and not DFT (76 atoms): 113 s on one shared H100.", "relaxations with a learned potential, and not DFT, 2 runs (76 to 79 atoms): 1 s each on one shared H100.", "rev-vdW-DF2 relaxation of a slab in our DFT code, 9 runs (76 to 79 atoms): 34 to 356 s each on 16 vCPUs (AMD EPYC, Intel Xeon).", "rev-vdW-DF2 single point on a slab in our DFT code, with a search for lower electronic states, 3 runs (76 to 79 atoms): 17 to 555 s each on 16 vCPUs (AMD EPYC).", "a search for a fragment's poses with the learned potential PET-MAD (67 atoms): 202 s on 16 vCPUs (AMD EPYC).", "a search for a fragment's poses among spectators with the learned potential PET-MAD (79 atoms): 349 s on 16 vCPUs (Intel Xeon).", "r²SCAN+rVV10 single point on a slab in our DFT code, with a search for lower electronic states, 2 runs (76 to 79 atoms): 132 to 378 s each on 16 vCPUs (AMD EPYC, Intel Xeon).", "optB88-vdW single point on a slab in our DFT code, with a search for lower electronic states, 2 runs (76 to 79 atoms): 44 to 111 s each on 16 vCPUs (AMD EPYC, Intel Xeon).", "RPBE single point on a slab in our DFT code, with a search for lower electronic states, 2 runs (76 to 79 atoms): 33 to 146 s each on 16 vCPUs (AMD EPYC, Intel Xeon).", "rev-vdW-DF2 force constants of an adsorbate by finite differences in our DFT code (79 atoms): 340 s on 16 vCPUs (Intel Xeon)."]}